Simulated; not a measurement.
{"material": "amorphous As₂₉Ge₂₈Se₄₃", "nominal_atomic_percent": {"As": 29.0, "Ge": 28.0, "Se": 43.0}, "how_its_cells_were_made": "A learned potential (a NEP) cooled 6 melts of about 100 atoms (starting temperature 1200 K) at 0.7 K/ps, under 0.3 GPa, and another, PET-MAD, annealed them. VASP, in r²SCAN+rVV10 without spin, then relaxed each glass's atoms and volume at 0 K. The melts were cooled under a load, which was chosen to bring six trial glasses near their measured densities. So fast a quench leaves more disorder than a real glass has, and the composition may really crystallise or unmix.", "cell": "Number 5 of 6. One cell's values scatter about the glass's.", "atoms_in_the_cell": {"As": 28, "Ge": 27, "Se": 42}, "structure": {"method": "A learned potential's quench, last relaxed in r²SCAN+rVV10 by our DFT code.", "cubic_cell_side_angstrom": 14.013, "positions_angstrom": {"As": [[4.83, 4.52, 10.78], [0.77, 6.58, 3.74], [3.57, 10.82, 6.11], [2.35, 10.53, 0.12], [11.58, 2.64, 9.83], [9.0, 8.23, 10.28], [3.85, 3.79, 5.26], [2.86, 5.49, 12.03], [0.84, 1.35, 8.56], [13.55, 4.21, 10.01], [11.76, 3.32, 7.42], [0.9, 13.51, 3.49], [11.75, 1.31, 5.97], [12.81, 0.53, 9.68], [1.22, 1.52, 4.83], [0.65, 11.47, 8.75], [4.21, 1.15, 2.83], [3.04, 13.93, 4.66], [0.21, 3.61, 7.72], [1.12, 8.45, 13.47], [6.91, 4.32, 3.56], [5.62, 6.22, 9.18], [6.61, 7.82, 10.86], [0.85, 9.02, 4.03], [8.74, 13.65, 5.19], [10.22, 13.83, 7.14], [13.96, 12.01, 6.44], [6.91, 10.87, 5.54]], "Ge": [[13.59, 0.61, 12.03], [7.22, 12.94, 1.27], [6.05, 13.28, 7.73], [9.7, 0.83, 3.25], [13.95, 0.41, 6.55], [11.53, 11.75, 6.85], [5.66, 2.34, 4.4], [8.8, 9.55, 6.35], [8.96, 10.12, 8.75], [1.86, 9.04, 6.29], [4.35, 8.38, 1.68], [11.91, 6.17, 1.52], [7.49, 1.62, 5.88], [9.37, 6.68, 8.4], [8.48, 12.01, 11.73], [9.31, 0.97, 13.18], [13.82, 12.23, 12.79], [12.83, 1.36, 1.51], [6.92, 10.45, 3.12], [8.71, 4.62, 11.33], [12.96, 9.42, 13.94], [3.55, 7.51, 9.03], [1.76, 3.51, 10.99], [10.39, 3.21, 3.22], [1.25, 6.88, 1.33], [3.14, 11.4, 8.44], [12.41, 6.57, 10.59]], "Se": [[11.03, 8.19, 0.6], [8.84, 11.41, 2.05], [7.78, 2.59, 12.02], [11.35, 13.58, 2.14], [0.35, 9.17, 8.15], [12.38, 6.57, 3.83], [12.2, 2.12, 13.32], [12.42, 10.49, 11.9], [6.89, 1.58, 8.15], [8.51, 4.51, 8.95], [1.71, 6.78, 10.35], [4.07, 13.47, 9.13], [10.77, 10.2, 5.19], [1.06, 0.59, 1.33], [5.35, 9.19, 6.23], [4.48, 9.43, 13.58], [10.19, 13.54, 11.31], [3.35, 3.36, 9.18], [6.94, 13.49, 12.97], [6.56, 8.17, 2.49], [13.55, 11.48, 1.06], [3.54, 6.18, 1.62], [7.2, 6.14, 12.46], [5.29, 12.03, 2.31], [8.67, 10.01, 12.72], [2.05, 11.81, 12.09], [4.05, 9.71, 9.83], [13.79, 5.28, 0.31], [2.91, 9.82, 3.01], [5.48, 5.55, 5.06], [11.73, 6.59, 8.21], [1.83, 1.44, 12.17], [3.18, 3.33, 2.91], [12.78, 3.14, 3.14], [11.23, 10.78, 8.98], [8.78, 3.82, 5.15], [9.92, 4.77, 1.47], [8.51, 7.2, 6.19], [10.85, 5.27, 12.05], [2.87, 6.96, 6.78], [7.64, 1.16, 2.03], [7.29, 11.66, 9.54]]}}, "density": {"method": "The volume that VASP's r²SCAN+rVV10 gave after the learned potential's quench.", "known_error": "It was about 4% under the measured density in 32 chalcogenide glasses and films.", "g_per_cm3": 4.45}, "thermal_conductivity": {"method": "Calculated by the harmonic theory of Allen and Feldman, in r²SCAN+rVV10 without spin, by our plane-wave PAW DFT code. That relaxed the cell's atoms again at its volume, to 0.003 eV/Å, and found its force constants by perturbation theory, at 300 eV and Γ. They were interpolated to 4×4×4 wavevectors, with the long-ranged forces of the Born charges. A mode's diffusivity sums its couplings to the others by the heat flux, and we gave that sum's delta function a Gaussian's standard deviation of 0.46 meV, which is four spacings of the lower half of the modes. The modes have Bose–Einstein statistics, and the structure is frozen at every temperature. Anharmonicity, the long free paths of sound waves, any electrons' heat and a film's interfaces are left out.", "known_error": "It usually reads low, and it failed its check on changes. For about 35 chalcogenide glasses and films at room temperature, it gave a median of about 0.75 of the measured value, and 0.6 to 1.15 for eight in ten. Most bulk selenides read about 0.7, as did Ge₂Sb₂Te₅, the best-measured film, while one laboratory's films and two Te-rich glasses mostly read high. It followed the changes among bulk Ge–Ga–Se glasses, but among like tellurides it did worse than assuming none. Other temperatures are unchecked, and many such glasses soften or crystallise below 600 K.", "at_300_k_w_per_m_k": 0.165, "along_x_y_and_z_at_300_k_w_per_m_k": [0.169, 0.186, 0.139], "by_temperature_w_per_m_k": {"100 K": 0.145, "150 K": 0.156, "200 K": 0.161, "250 K": 0.163, "300 K": 0.165, "400 K": 0.166, "500 K": 0.167, "600 K": 0.167}}, "dielectric_response": {"method": "Perturbation theory in r²SCAN+rVV10 by our DFT code, on one shifted k-point, with the ions' part from the harmonic modes at Γ. One soft mode can dominate that part in a cell.", "known_error": "These weren't checked against measurements, and defect levels in a quenched cell's gap can inflate them. In 99 chalcogenide cells the electronic constant was a median 6% above that of a method in VASP, and the static one 9%. In this cell, the program warned that the k-points may be too few for this response.", "electronic_dielectric_constant": 8.5, "static_dielectric_constant": 11.4, "mean_born_charges_e": {"As": 0.18, "Ge": 2.1, "Se": -1.47}}, "run_times": ["r²SCAN+rVV10 relaxation, perturbation theory with a field and Allen–Feldman sums in our DFT code (97 atoms): 977 s on 16 vCPUs (AMD EPYC)."]}